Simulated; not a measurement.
{"formula": "Cs2Np2O7", "space_group": "C2/m", "property": "relaxed structure and formation energy", "method": {"name": "r²SCAN", "program": "dft", "known_error": "On compounds of Pa to Cm in our tests, with or without rVV10, it missed over 50 measured formation enthalpies by 0.07 to 0.08 eV per atom and 147 volumes by 2.2% on average."}, "notes": ["A learned potential took the relaxation's first steps, and DFT finished it. No distortion of lower symmetry was looked for, except any that an order of spins or orbitals brings, so the crystal may be unstable against one.", "The values with spin–orbit coupling rest on a further run, with no atom moved and the spins started along c. All the others leave it out. With Pa to Cm we haven't tested the coupling's effect on the formation energy against measurement, and it can differ much between functionals and between programs.", "The hull is built from a list of measured and predicted phases of these elements, in the same method. Most of those were relaxed by a learned potential and then loosely by DFT, which in a few left the potential's cell as it was.", "In our tests the cohesive energies of Th to Cm missed by up to 1 eV per atom.", "A label such as O1 counts that element's sites, in the structure's order.", "The formation energy is relative to bcc Cs, α-Np and O₂ molecules.", "A partly filled 5f shell has several states in r²SCAN, and a calculation can end in one that is up to 0.1 eV per atom above the lowest, with another gap and another ranking of the magnetic orders.", "The moments on neptunium are the spins alone, without the orbital moment, which opposes the spin and is usually as large or larger. The real moments on neptunium, and their order, may be quite different, or they may vanish.", "Neptunium has no stable isotope, so this crystal is radioactive.", "With spin–orbit coupling a gap in r²SCAN is usually too narrow, so it needn't be nearer the real one than the gap without.", "r²SCAN can choose the wrong magnetic order, or give one to a crystal that really has none."], "structure": {"cell": {"a": 14.313, "b": 4.373, "c": 7.454, "beta": 113.56}, "sites": [["Cs", "4i", 0.4006, 0, 0.5974], ["Np", "4i", 0.1489, 0, 0.9913], ["O", "2a", 0, 0, 0], ["O", "4i", 0.0927, 0, 0.724], ["O", "4i", 0.2033, 0, 0.2584], ["O", "4i", 0.3106, 0, 0.0031]], "relaxed_in": "r²SCAN", "before_relaxation": {"source": "a guess, made by putting other elements into another crystal's structure, and relaxing or resizing it with learned potentials", "space_group": "C2/m", "cell": {"a": 14.284, "b": 4.312, "c": 7.581, "beta": 113.03}, "sites": [["Cs", "4i", 0.3997, 0, 0.5948], ["Np", "4i", 0.1487, 0, 0.9921], ["O", "2a", 0, 0, 0], ["O", "4i", 0.0923, 0, 0.7281], ["O", "4i", 0.2024, 0, 0.2561], ["O", "4i", 0.3109, 0, 0.0026]]}}, "values": {"formation_energy_eV_per_atom": -2.846, "energy_above_hull_meV_per_atom": 0, "cohesive_energy_eV_per_atom": 5.57, "band_gap_eV": 1.05, "gap_is_direct": false, "least_direct_gap_eV": 1.2, "density_g_per_cm3": 6.61, "volume_Å3_per_atom": 19.44, "magnetic_order": "antiferromagnetic", "kind_of_order_is_decided_in_this_method": true, "net_moment_μB_per_formula_unit": 0.0, "formation_energy_with_spin_orbit_eV_per_atom": -2.878, "band_gap_with_spin_orbit_eV": 0.66, "dimensions_of_bonding": 3, "is_polar": false, "nearest_neighbours_Å": {"Np–O": 1.83, "Cs–O": 2.94}, "neighbours": {"Cs": "9 O at 2.94 to 3.52 Å [1 more O at 3.73 Å]", "Np": "6 O (2 at 1.83 and 4 at 2.16 to 2.28 Å, the nearest two 179° apart) [NpO₆ octahedron, uneven bonds, angles 76 to 104°]", "O1": "2 Np at 2.16 Å (180° apart) and 4 Cs at 3.52 Å", "O2": "1 Np at 1.83 Å and 4 Cs (2 at 3.27 and 2 at 3.34 Å)", "O3": "1 Np at 1.83 Å and 3 Cs (1 at 2.94 and 2 at 3.07 Å)", "O4": "3 Np (2 at 2.26 and 1 at 2.28 Å)"}, "shortest_distances_of_other_pairs_Å": {"Np–Np": 3.59, "Cs–Cs": 3.68}, "lowest_mixture_of_other_formulas": [{"formula": "CsNp2O6", "space_group": "P-1", "share_of_atoms": 0.409, "formation_energy_eV_per_atom": -3.037, "structure_is_by_analogy": true}, {"formula": "Cs2NpO4", "space_group": "I4/mmm", "share_of_atoms": 0.318, "formation_energy_eV_per_atom": -2.701, "structure_is_from": "the Materials Project"}, {"formula": "CsNpO4", "space_group": "P2_1/c", "share_of_atoms": 0.273, "formation_energy_eV_per_atom": -2.639, "structure_is_by_analogy": true}], "energy_above_that_mixture_meV_per_atom": -24}, "notes_on_the_results": {"notes": ["Through its 6 O, Np shares edges with 2 Np, and corners with 3 Np (Np–O–Np 151 to 180°). That count leaves out Cs.", "Another structure of this formula, one built by analogy with a form of Rb₂W₂O₇, in space group Pbam, lies 2 meV per atom below the crystal, which counts as a tie, and has nearly the same volume.", "The relaxed crystal is itself among the listed phases, one built by analogy with a form of Cs₂U₂O₇.", "The band gap is indirect, from the zone-boundary point k = (0.5, 0.5, −0.5) to the zone-boundary point k = (0, 0, 0.5). The least direct gap lies at a point near k = (0, 0.09, 0.44). r²SCAN puts the filled 5f levels of neptunium too high and the empty ones too low, so the real gap may be much wider than r²SCAN's, as it was by 1.5 to 2 eV in our tests of three dioxides. Here k is in the reciprocal axes of the conventional cell."]}, "run_times": {"relaxation_and_ground_state": ["The learned potential PET-OMat, first guess at the structure, which DFT may not use (11 atoms): 8 s on 4 vCPUs (Intel Xeon).", "r²SCAN single point, 8 runs (11 atoms): from 23 s (60 k-points, light settings) to 60 s (72 k-points, spin-polarised, light settings) on 4 vCPUs (Intel Xeon), summing to 5.4 min.", "r²SCAN single point, 25 runs (spin-polarised): from 9 s (22 atoms, 30 k-points, light settings) to 52 s (11 atoms, 192 k-points) on 16 vCPUs, summing to 9.1 min.", "r²SCAN relaxation (11 atoms, 96 k-points, spin-polarised, 6 steps): 43 s on 16 vCPUs (AMD EPYC).", "r²SCAN single point with band energies, 2 runs (11 atoms, 200 k-points, spin-polarised): 30 s (bands at 67 k-points) and 38 s (bands at 112 k-points) on 16 vCPUs (AMD EPYC).", "r²SCAN single point with band energies (11 atoms, 36 k-points, bands at 13 k-points, spin-polarised): 75 s on 4 vCPUs (Intel Xeon).", "r²SCAN+SOC single point with band energies, 2 runs (11 atoms, 36 k-points): 1.7 min (bands at 13 k-points) and 9.7 min (with a search for the band edges over many further k-points) on 16 vCPUs (Intel Xeon).", "Together these used 6.4 vCPU-hours."]}}